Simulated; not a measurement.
{"formula": "MgInGaF6", "space_group": "P312", "property": "band gap", "method": {"name": "HSE06, without phonons or spin–orbit coupling, but for the values that name the coupling", "program": "dft", "known_error": "In our tests on ten ionic halides to which it gave 4 to 6 eV, HSE06 was 1.1 to 2.6 eV narrower than the measured band gap."}, "notes": ["HSE06's band edges were sought on its k-mesh, at points where the ground state's bands lie at or near their edges, and where its own levels pointed to a narrower gap. So a place that symmetry doesn't fix is usually taken from those bands, and is only rough.", "Coordinates of k are in the reciprocal axes of the conventional cell."], "values": {"band_gap_eV": 4.84, "gap_type": "indirect", "valence_top_at": "near k = (0.33, 0.33, 0.21)", "conduction_bottom_at": "A", "least_direct_gap_eV": 5.06, "least_direct_gap_at": "M", "band_gap_with_spin_orbit_eV": 4.83}, "structure": {"cell": {"a": 5.213, "c": 5.99}, "sites": [["Mg", "1a", 0, 0, 0], ["In", "1d", "1/3", "2/3", 0.5], ["Ga", "1e", "2/3", "1/3", 0], ["F", "6l", 0.3464, 0.0515, 0.823]], "relaxed_in": "r²SCAN", "starting_structure": "a calculated one from the Alexandria database"}, "ground_state": {"method": "r²SCAN", "program": "dft", "energy_above_hull_meV_per_atom": 34, "band_gap_eV": 4.14, "magnetic_order": "none"}, "notes_on_the_results": {"notes": ["The gap with spin–orbit coupling is HSE06's, less the 0.01 eV that the coupling takes from the gap in r²SCAN on this structure."]}, "run_times": {"this_property": ["HSE06 single point with band energies (9 atoms, 4×4×4 k-mesh, bands at 1 k-point): 16 s on 16 vCPUs (AMD EPYC).", "r²SCAN+SOC single point with band energies (9 atoms, 81 k-points, with a search for the band edges over many further k-points): 15 s on 16 vCPUs (AMD EPYC).", "Together these used 8.3 vCPU-minutes.", "Of these, the runs added for a study of the band edges with spin–orbit coupling (methods run: r²SCAN+SOC) used 4.0 vCPU-minutes.", "A calculation may also rest on runs that weren't added for it."]}}